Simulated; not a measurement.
{"formula": "C16H10ClNO2", "space_group": "P-1", "property": "Bader charges", "method": {"name": "r²SCAN+rVV10, with Bader's analysis of the density", "program": "our DFT code", "known_error": "In our tests on over 100 crystals, our DFT code's and VASP's mean charges of an element differed by 0.01 e in the median, and by about 0.3 e at most, in perchlorates, where our DFT code's match a calculation with all the electrons."}, "notes": ["Sites are numbered by element in the order of the structure's list, and are given only where an element's atoms differ by 0.05 e or more.", "A Bader charge is not an oxidation state: in a salt it's usually smaller, and in an alloy it also counts how the atoms share the space.", "Our own script averages the atoms' charges, and gives any maximum of the density on a bond between two like atoms of a non-metal or metalloid to those atoms.", "The remaining notes are on the crystal's structure and ground state.", "In a crystal of molecules, the gap in r²SCAN+rVV10 was typically 35 to 45% narrower than by G₀W₀ in our tests."], "values": {"mean_charges_e": {"C": 0.19, "H": 0.08, "O": -1.19, "N": -1.3, "Cl": -0.23}, "charges_of_unlike_sites_e": {"C1": 0.03, "C2": 0.05, "C3": 0.03, "C4": 1.33, "C5": -0.04, "C6": -0.03, "C7": -0.02, "C8": 0.47, "C9": -0.02, "C10": -0.02, "C11": -0.05, "C12": 1.45, "C13": -0.02, "C14": 0.0, "C15": -0.04, "C16": -0.03, "H1": 0.08, "H2": 0.09, "H3": 0.06, "H4": 0.1, "H5": 0.06, "H6": 0.06, "H7": 0.13, "H8": 0.08, "H9": 0.1, "H10": 0.04, "O1": -1.14, "O2": -1.24}, "mean_basin_volumes_Å3": {"C": 10.1, "H": 6.3, "O": 16.5, "N": 15.5, "Cl": 28.2}}, "structure": {"cell": {"a": 7.298, "b": 7.86, "c": 12.269, "alpha": 77.51, "beta": 86.72, "gamma": 63.73}, "sites": [["C", "2i", 0.0121, 0.2934, 0.3238], ["C", "2i", 0.0403, 0.6938, 0.5655], ["C", "2i", 0.0845, 0.1686, 0.5238], ["C", "2i", 0.1076, 0.5643, 0.7752], ["C", "2i", 0.1297, 0.7375, 0.0619], ["C", "2i", 0.1448, 0.8035, 0.1557], ["C", "2i", 0.1933, 0.1361, 0.3059], ["C", "2i", 0.2353, 0.4763, 0.9549], ["C", "2i", 0.2522, 0.5441, 0.0548], ["C", "2i", 0.2639, 0.0157, 0.5036], ["C", "2i", 0.2832, 0.6773, 0.2431], ["C", "2i", 0.314, 0.227, 0.8495], ["C", "2i", 0.319, -0.0007, 0.3945], ["C", "2i", 0.3298, 0.2842, 0.9493], ["C", "2i", 0.3911, 0.4182, 0.1436], ["C", "2i", 0.405, 0.485, 0.2369], ["H", "2i", 0.0214, 0.8336, -0.0062], ["H", "2i", 0.0406, 0.1824, 0.6085], ["H", "2i", 0.0469, 0.9526, 0.1614], ["H", "2i", 0.2363, 0.1259, 0.2208], ["H", "2i", 0.2963, 0.7279, 0.3162], ["H", "2i", 0.3617, 0.9103, 0.5736], ["H", "2i", 0.42, 0.17, 0.0185], ["H", "2i", 0.4615, 0.8832, 0.3778], ["H", "2i", 0.4904, 0.2689, 0.1399], ["H", "2i", 0.5129, 0.3872, 0.3053], ["O", "2i", 0.1951, 0.3802, 0.762], ["O", "2i", 0.3877, 0.0658, 0.8295], ["N", "2i", 0.1199, 0.6179, 0.8656], ["Cl", "2i", 0.2704, 0.5165, 0.5333]], "relaxed_in": "r²SCAN+rVV10", "starting_structure": "a measured one from the Crystallography Open Database"}, "ground_state": {"method": "r²SCAN+rVV10", "program": "our DFT code", "energy_above_hull_meV_per_atom": 278, "magnetic_order": "none"}, "notes_on_the_results": {"notes": ["The basins leave out 2% of the cell, where the density is under 0.001 electrons per bohr³."]}, "run_times": {"this_property": ["Our DFT code, r²SCAN+rVV10 single point with Bader charges (60 atoms, 75 k-points): 38 s on 16 vCPUs (AMD EPYC)."]}}